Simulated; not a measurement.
{"property": "core-level binding energies and their shifts (XPS)", "surface": "amorphous Al₂O₃ with 7.2 OH per nm²", "species": "TiF4 (titanium tetrafluoride), adsorbed whole. Its Ti is bonded to 3 O of the surface; 1 of its F is bonded to 1 Al of the surface. Within the slab 1 O–H bond opened and 1 O–H bond formed.", "structure_from": "r²SCAN+rVV10 in our DFT code relaxed it, after a search with a learned potential. It's the lowest structure found in which the adsorbate stays whole, and its reactions, which may lead lower, weren't searched for. In that functional it lies at -1.87 eV from the clean slab and the free adsorbate.", "series": ["Core levels after adsorption of compounds of Ti on amorphous Al₂O₃ with 7.2 OH per nm², changing the ligands", "Core levels after adsorption of the compounds MF4 on amorphous Al₂O₃ with 7.2 OH per nm², changing the central atom M", "Core levels after adsorption of TiF4 on hydroxylated amorphous oxides, changing the oxide"], "slab": "The slab was cut from a glass that the learned potential PET-MAD-S 1.6 quenched from the melt, and that r²SCAN+rVV10 relaxed to zero stress. Its lower part is held, and carries three split water molecules. That potential placed the water, and annealed the slab, and r²SCAN+rVV10 then chose among several forms. Here its cell has 36 Al, 61 O, 14 H, Ti and 4 F in all, on 1.11 nm², which makes 0.90 of the added species per nm². This is one patch of 1.1 nm² of one glass, whose sites differ from each other and from other patches'. The clean face is metastable, as a rearranged form of a slab of 111 atoms lies about 1.0 eV lower in r²SCAN+rVV10.", "definition": "A binding energy is the energy that takes one electron out of that atom's core shell, with the other electrons relaxed and the nuclei held, as in the main line of an X-ray photoelectron spectrum (XPS). It counts from the clean face's vacuum level, with the substrate's own lines held where they are on the clean face, as spectra are aligned in practice. A measured spectrum counts from the sample's Fermi level, and so lies several eV lower, so it's the distances between the lines here, the substrate's included, that compare with one. A shift is this line less the other, so that a positive one is a higher binding energy. Its initial-state part is the change in the depth of the shell's Kohn–Sham level without a hole, and its final-state part is the rest, which is negative where the hole is better screened. Satellites, multiplets and vibrations are left out.", "method": "Plane-wave PAW DFT in VASP 6.6.1, in r²SCAN, HSE06 and PBEsol, all on that one structure, with a cutoff of 450 eV, real-space projectors, Gaussian smearing of 0.05 eV, the Γ point, and the Coulomb kernel cut off across the vacuum. The PAW files are Al_GW, O, H, Ti_sv and F. Each energy is the difference of two self-consistent total energies, with and without the hole (ΔSCF). The hole is spherical and has no spin, and the rest of the core is frozen. The runs have no spin. The electron leaves the slab. Our own classical correction turns the thin slab, with a hole in every cell, into a thick solid with one hole. It treats the hole as a charge in a layered dielectric (after Komsa and Pasquarello, Phys. Rev. Lett. 110, 095505, 2013), whose permittivity is the slab's own answer to a field in r²SCAN. With a hole the bands' fillings are held, with few or no empty bands, so VASP's warnings of too few bands and of their order are expected. The energy is minimised until a step gains under 3 meV, or for at most 16 steps (twice, if those still gain over 30), in PBEsol from the ground state's orbitals, and then in each other functional from the last one's. That aims at the state which grows out of the ground state, though where the hole pulls an empty level down, electrons can drift into it. Charges are Bader's, from critic2, and count the hole's own. They're only a rough guide to a shift, since a hole makes its atom's basin swell, and the border between two atoms of one element moves easily. So a species' gain of Bader electrons overstates what the hole draws from the slab, most of all where its atom is bonded to the surface. A bond here is a distance within about 0.4 Å of the sum of two covalent radii.", "scale": "The calculation gives only differences, so each functional is made to match one measured line of each element, which no shift depends on: Ti 2p3/2 at 453.8 eV from the Fermi level in titanium (as given by the X-Ray Data Booklet), with HSE06 made to match r²SCAN on TiCl4 gas instead; F 1s at 694.31 eV in HF gas (as given by Beach, 1985); O 1s at 539.9 eV in H2O gas (as given by Ozaki et al., 2016); Al 2p3/2 at 72.7 eV from the Fermi level in aluminium (as given by Preobrajenski et al., 2021), with HSE06 made to match r²SCAN on AlCl3 gas instead. ", "known_errors": "Our lab check was on OH, water and small molecules on oxides, half of them on TiO₂. r²SCAN missed 14 measured shifts between two lines of one element in one sample by 0.30 eV on average, or 11% of their mean size (HSE06 by 0.31 eV and PBEsol by 0.29 eV), and by 1.1 at most, and had the right sign in 14 of the 14 of 0.2 eV or more. It missed 4 distances between lines of unlike elements by 0.34 eV on average, or 0.16% (HSE06 by 0.26 eV and PBEsol by 0.53 eV), and by 0.5 at most. That met our own marks. It had no case like this one, with such a species on this sort of substrate, so these values' errors may be larger. A transition metal's own line in a compound is less sure: r²SCAN missed 6 measured shifts of Ti, Cr, Fe and Co between gases by 0.45 eV on average, or 18% (HSE06 by 0.30 eV). The scale of Ti and Al is set in a metallic crystal, and carries over to other materials less well. On such scales r²SCAN's binding energies of gases were off from measurements by -0.1 to +0.1 eV for Sn, -1.2 to -0.3 eV for Ti, -1.1 to -0.3 eV for Cr, +0.3 to +0.4 eV for Fe and +0.2 to +0.9 eV for Co (at most 0.3%), and no other element was tested. A distance between such a line and another element's has that error too, and shifts between like compounds should be surer. On the molecules by which we chose the PAW files, r²SCAN's shifts differed on average from those of all-electron PySCF, whose whole core relaxes, by 0.09 eV for Ti (3%; 3 molecules; 0.10 eV in the final-state part alone), 0.03 eV for F (3%; 8 molecules; 0.01 eV in the final-state part alone), 0.03 eV for O (2%; 8 molecules; 0.05 eV in the final-state part alone) and 0.15 eV for Al (6%; 6 molecules; 0.09 eV in the final-state part alone). In tests on a few insulators and semiconductors, a line moved by 0.03 eV on average and 0.16 at most with the holes twice as far apart, at the same coverage (21 holes, in PBEsol); by 0.03 eV on average and 0.10 at most with a thicker slab (9 holes, in PBEsol); by 0.01 eV on average and 0.08 at most with a finer k-mesh (15 holes, in PBEsol); by 0.03 eV on average and 0.13 at most with a cutoff of 600 eV and exact projectors (9 holes, in r²SCAN). Between our thin slabs of one compound, the distance of the substrate's own lines from each other varies by up to about 0.4 eV (0.7 in SrTiO₃). No shift of a surface species from a free molecule was checked against measurements, and such a one also has the error of the face's vacuum level. The lines are for this coverage, and include the field of the species in the other cells. In three PBEsol tests outside metals, a quarter of the coverage moved a line by 0.14 to 0.37 eV, or 14 to 27% of the species' change to the vacuum level. A line also depends on its structure: bonds 0.02 Å shorter moved one molecule's Hf 4f by 0.22 eV.", "doubts_on_the_structure": ["It counts as whole, but has 1 Ti–F bond stretched by over 18%, and so has gone part of the way to a reaction."], "not_calculated": "The lines of 2 further sorts of atom in or beside the species.", "substrate": {"about": "Its own lines are of a hole on one atom near the clean slab's middle, which is only 5 Å under its outermost atoms, moved by their initial-state shifts to the mean of that element's atoms there.", "binding_energy_eV": {"Al 2p3/2": {"r²SCAN": 79.2, "HSE06": 79.16, "PBEsol": 78.93}, "O 1s": {"r²SCAN": 536.03, "HSE06": 535.99, "PBEsol": 536.04}}, "standard_deviation_of_those_atoms'_levels_in_r²SCAN_eV": {"Al": 0.38, "O": 0.44}, "electronic_permittivity_in_the_slab's_middle_in_r²SCAN": 2.8, "change_of_the_vacuum_level_from_the_clean_face's_in_r²SCAN_eV": 0.92}, "lines": [{"line": "Ti 2p3/2", "atom": "Ti1", "which_is": "Ti in TiF4, bonded to 4 F, and to 3 O of the surface", "atoms_like_it_with_itself": 1, "bond_lengths_ang": {"F": [1.79, 1.79, 1.79, 2.09], "surface O": [2.22, 2.28, 2.34]}, "height_over_the_clean_face's_outermost_heavy_atom_ang": 0.2, "rerun": "So r²SCAN and HSE06 were run again from r²SCAN's own ground state, which stops sooner, with less of that transfer, and those are the values here. Where a transfer is real, the first value may be the better one. PBEsol's correction for the images takes the new dipole too. At first r²SCAN gave 463.80 eV.", "doubt": "Its energy was slow to settle, probably as electrons drifted into a level that the hole pulls down. So every functional's value may include some or all of that transfer, and a measured line may be split, or lie higher. ", "binding_energy_eV": {"r²SCAN": 464.1, "HSE06": 464.44, "PBEsol": 463.6}, "shifts": [{"from": "free TiF4's Ti bonded to 4 F", "eV": {"r²SCAN": -3.27, "HSE06": -3.2, "PBEsol": -3.34}, "initial-state_part_in_r²SCAN_eV": -1.1, "final-state_part_in_r²SCAN_eV": -2.17}], "in_r²SCAN": {"bader_charge_without_and_with_the_hole_e": [2.42, 2.23], "species'_gain_of_bader_electrons_with_the_hole": 0.56, "correction_for_the_hole's_images_already_included_eV": 2.92}}, {"line": "F 1s", "atom": "F2", "which_is": "F in TiF4, bonded to Ti, and to Al of the surface", "atoms_like_it_with_itself": 1, "bond_lengths_ang": {"Ti": [2.09], "surface Al": [1.79]}, "height_over_the_clean_face's_outermost_heavy_atom_ang": -0.2, "binding_energy_eV": {"r²SCAN": 690.04, "HSE06": 690.02, "PBEsol": 689.98}, "shifts": [{"from": "free TiF4's F bonded to Ti", "eV": {"r²SCAN": -2.78, "HSE06": -2.83, "PBEsol": -2.83}, "initial-state_part_in_r²SCAN_eV": -2.16, "final-state_part_in_r²SCAN_eV": -0.62}], "in_r²SCAN": {"bader_charge_without_and_with_the_hole_e": [-0.81, -0.02], "species'_gain_of_bader_electrons_with_the_hole": 0.16, "correction_for_the_hole's_images_already_included_eV": 2.91}}, {"line": "F 1s", "atom": "F3", "which_is": "F in TiF4, bonded to Ti", "atoms_like_it_with_itself": 3, "bond_lengths_ang": {"Ti": [1.79]}, "height_over_the_clean_face's_outermost_heavy_atom_ang": -0.1, "binding_energy_eV": {"r²SCAN": 689.23, "HSE06": 689.21, "PBEsol": 689.19}, "shifts": [{"from": "free TiF4's F bonded to Ti", "eV": {"r²SCAN": -3.59, "HSE06": -3.64, "PBEsol": -3.63}, "initial-state_part_in_r²SCAN_eV": -2.26, "final-state_part_in_r²SCAN_eV": -1.33}], "in_r²SCAN": {"bader_charge_without_and_with_the_hole_e": [-0.64, 0.03], "species'_gain_of_bader_electrons_with_the_hole": 0.19, "range_of_the_like_atoms'_initial-state_shifts_from_this_one_eV": [-0.29, 0.01], "correction_for_the_hole's_images_already_included_eV": 2.97}}, {"line": "O 1s", "atom": "O4", "which_is": "surface O bonded to H and 2 Al, and to Ti of the species", "atoms_like_it_with_itself": 1, "bond_lengths_ang": {"H": [0.99], "Al": [1.84, 1.91], "species Ti": [2.34]}, "hydrogen_bonds": ["donated to O, 1.79 Å from the H"], "height_over_the_clean_face's_outermost_heavy_atom_ang": -1.4, "binding_energy_eV": {"r²SCAN": 537.2, "HSE06": 537.21, "PBEsol": 537.17}, "shifts": [{"from": "the substrate's own line", "eV": {"r²SCAN": 1.17, "HSE06": 1.22, "PBEsol": 1.13}, "initial-state_part_in_r²SCAN_eV": 0.66, "final-state_part_in_r²SCAN_eV": 0.51}], "in_r²SCAN": {"bader_charge_without_and_with_the_hole_e": [-1.5, -0.91], "correction_for_the_hole's_images_already_included_eV": 2.79}}, {"line": "Al 2p3/2", "atom": "Al5", "which_is": "surface Al bonded to 5 O, and to F of the species", "atoms_like_it_with_itself": 1, "bond_lengths_ang": {"O": [1.85, 1.86, 1.9, 1.91, 2.12], "species F": [1.79]}, "height_over_the_clean_face's_outermost_heavy_atom_ang": -1.9, "binding_energy_eV": {"r²SCAN": 79.73, "HSE06": 79.72, "PBEsol": 79.42}, "shifts": [{"from": "the substrate's own line", "eV": {"r²SCAN": 0.53, "HSE06": 0.56, "PBEsol": 0.49}, "initial-state_part_in_r²SCAN_eV": 0.34, "final-state_part_in_r²SCAN_eV": 0.19}], "in_r²SCAN": {"bader_charge_without_and_with_the_hole_e": [2.52, 2.99], "correction_for_the_hole's_images_already_included_eV": 2.73}}, {"line": "O 1s", "atom": "O6", "which_is": "surface O bonded to H and 2 Al", "atoms_like_it_with_itself": 1, "bond_lengths_ang": {"H": [1.0], "Al": [1.79, 1.8]}, "hydrogen_bonds": ["donated to O, 1.73 Å from the H"], "height_over_the_clean_face's_outermost_heavy_atom_ang": -2.5, "binding_energy_eV": {"r²SCAN": 538.13, "HSE06": 538.12, "PBEsol": 538.04}, "shifts": [{"from": "the substrate's own line", "eV": {"r²SCAN": 2.1, "HSE06": 2.13, "PBEsol": 1.99}, "initial-state_part_in_r²SCAN_eV": 1.43, "final-state_part_in_r²SCAN_eV": 0.67}], "in_r²SCAN": {"bader_charge_without_and_with_the_hole_e": [-1.56, -0.91], "correction_for_the_hole's_images_already_included_eV": 2.65}}, {"line": "O 1s", "atom": "O7", "which_is": "surface O bonded to 3 Al, and to Ti of the species", "atoms_like_it_with_itself": 1, "bond_lengths_ang": {"Al": [1.85, 1.86, 1.94], "species Ti": [2.22]}, "height_over_the_clean_face's_outermost_heavy_atom_ang": -1.8, "binding_energy_eV": {"r²SCAN": 535.94, "HSE06": 535.96, "PBEsol": 535.99}, "shifts": [{"from": "the substrate's own line", "eV": {"r²SCAN": -0.09, "HSE06": -0.03, "PBEsol": -0.05}, "initial-state_part_in_r²SCAN_eV": 0.01, "final-state_part_in_r²SCAN_eV": -0.1}], "in_r²SCAN": {"bader_charge_without_and_with_the_hole_e": [-1.58, -0.93], "correction_for_the_hole's_images_already_included_eV": 2.77}}], "agreement_of_the_functionals": {"shifts_whose_sign_they_agree_on": 6, "shifts_whose_sign_they_disagree_on": 0, "other_shifts_within_0.1_eV_of_zero_in_one_or_more": 1, "their_mean_span": "0.09 eV, or 5% of the shifts' mean size"}, "clean_face's_top_atoms'_binding_energies_in_r²SCAN_eV": ["O bonded to H and 2 Al, 1.3 Å deep: 537.32", "O bonded to H and 2 Al, 2.4 Å deep: 537.54", "Al bonded to 5 O, 1.4 Å deep: 79.40", "Al bonded to 5 O, 3.2 Å deep: 79.84", "O bonded to H and Al, 0.0 Å deep: 536.31", "O bonded to H and Al, 0.5 Å deep: 537.19", "O bonded to H and 3 Al, 2.9 Å deep: 537.35", "Al bonded to 6 O, 2.8 Å deep: 79.67", "O bonded to 3 Al, 2.8 Å deep: 535.97", "O bonded to 3 Al, 2.8 Å deep: 536.76", "Al bonded to 4 O, 3.0 Å deep: 79.31", "O bonded to 2 Al, 2.5 Å deep: 535.84"], "structure": {"about": "In Å, with z along the outward normal. The atoms with lines are numbered, and the rest of the species and the slab's nearest atoms follow.", "cell_ang": [[10.363, 0.0, 0.0], [-0.074, 10.699, 0.0], [0.0, 0.0, 23.0]], "atoms": ["Ti1 0.00 0.00 0.00", "F2 -2.02 0.41 -0.38", "F3 1.75 0.27 -0.26", "O4 -0.32 1.71 -1.56", "Al5 -1.78 0.63 -2.14", "O6 -6.71 -1.31 -2.69", "O7 -0.60 -0.80 -1.98", "F -0.58 -0.93 1.41", "F -0.04 1.48 1.00", "H -0.56 2.55 -1.08", "H -7.63 -1.68 -2.56", "Al -7.07 0.37 -3.19", "Al -5.79 -2.49 -3.70", "Al 0.65 1.98 -3.10", "Al -0.08 -2.57 -1.78", "O -3.30 -0.33 -2.61", "O -2.84 2.13 -2.65", "Al 0.31 -0.69 -3.69", "O -0.72 0.89 -3.96", "H 0.66 -2.58 0.53", "O 0.76 -2.12 -0.31", "O 1.17 -2.16 -3.13", "Al -4.17 1.11 -3.18", "H 1.91 3.18 -1.42", "O -1.60 -1.92 -4.21", "O -8.77 0.45 -3.03", "O -0.49 3.58 -3.53", "O -7.02 -3.59 -4.17", "O -0.83 4.28 -0.69", "O -4.80 -1.45 -4.71", "O 2.06 2.97 -2.36", "O -6.83 0.62 -4.93", "O -5.82 1.52 -2.62"]}, "run_times": ["the ground state of a slab in VASP, in PBEsol and then r²SCAN and then HSE06, with its answer to a field (116 atoms): 817 s on 16 vCPUs (Intel Xeon).", "a core hole of a slab in VASP, in PBEsol and then r²SCAN and then HSE06, 7 runs (116 atoms): 356 to 858 s each on 16 vCPUs (AMD EPYC, Intel Xeon).", "a core hole of a slab in VASP, in r²SCAN and then HSE06 (116 atoms): 698 s on 16 vCPUs (Intel Xeon)."]}